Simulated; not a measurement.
{"material": "amorphous SiO₂/largely crystalline HfO₂ with an oxide layer of 75% Eu and 25% Ga", "family": "dipole layers between amorphous silica and largely crystalline hafnia", "design": {"dopant": "Ga", "codopant": "Eu", "share": 75}, "added_cations_1e14_per_cm2": {"Eu": 5.44, "Ga": 1.81}, "method": "Learned potentials made this structure. NEP89 quenched the two films, and PET-MAD relaxed them, and then, with every mass set to 25 u, melted the middle of the stack at 5000 K, held it at 3200 K for 4.5 ps, cooled it to 1400 K in 9 ps and then to 100 K, and relaxed it. r²SCAN in VASP at 420 eV (PAW, Γ point, dipole correction) then relaxed it for up to 12 steps, towards 0.12 eV/Å. Atoms tagged 0 stayed where the potentials put them, and those tagged 2 moved as one body. A threshold shift is the vacuum step of a blank, which is the same stack with a layer of HfO₂, less this stack's. The learned potential is poor for open 4f shells, so it melted Y in place of Eu, and only the DFT relaxation tells the two apart. There Eu is trivalent, with its 4f electrons held in the core, so their levels are left out of the gap. Our DFT code has no PAW file of Eu, Gd or Yb with 4f in the core, so VASP calculated these cells. The undoped ones are our DFT code's.", "check_against_measurements": "This method missed its check: for six elements, differences between mean shifts were 0.32 V off, where 0.25 was allowed and predicting no change gives 0.44. That supports a large change's direction, and not its size. The other quantities are unchecked. No measured shift was compared for Eu. No measured shift was compared for Ga.", "limits": "There is no silicon channel, gate metal or fixed charge, and the layer was put at the interface by hand. The potentials have no explicit long-range electrostatics. PET-MAD's energies favour large dipoles more than r²SCAN's do, so it probably exaggerates differences between layers. The slab's free faces can set its gap. The melt's height is fixed by an assumed volume for each oxide, which the added thickness mostly repeats.", "note": "This is one small glass. Its step scatters from glass to glass by 0.6 to 1.2 V, depending on the layer, so only the mean of many is a prediction. A state's shares are of its weight inside VASP's PAW spheres, and another division would give other shares.", "zero_of_the_shifts": "The blank only adds HfO₂ to HfO₂, which should shift nothing, yet its vacuum step lies 0.26 ± 0.05 V from that of the stack with no layer, for an unknown cause. So the zero of these shifts is unsure by about that much, and those from the blank were mostly more negative than the measured ones.", "threshold_shift_of_all_cells_V": {"mean": -0.338, "standard_error": 0.074, "cells": 128, "mean_from_the_stack_with_no_layer": -0.073}, "r2SCAN": {"vacuum_step_hafnia_less_silica_eV": -1.267, "slab_gap_eV": 3.793, "highest_filled_state_shares": {"Si": 0.0, "O": 0.86, "Hf": 0.06, "Eu": 0.08, "Ga": 0.0}, "lowest_empty_state_shares": {"Si": 0.0, "O": 0.21, "Hf": 0.78, "Eu": 0.0, "Ga": 0.0}, "threshold_shift_V": -0.26, "largest_force_left_eV_per_angstrom": 0.224, "dopants": {"Eu": {"effective_coordination_number": 5.17, "oxygen_bond_angstrom": 2.306, "share_of_its_oxygens_on_Si": 0.62, "share_of_its_oxygens_on_Hf": 0.54}, "Ga": {"effective_coordination_number": 4.33, "oxygen_bond_angstrom": 1.887, "share_of_its_oxygens_on_Si": 0.56, "share_of_its_oxygens_on_Hf": 0.56}}, "Si_O_Si_bridges": 40, "oxygens_on_one_Si": 17, "O_O_bonds": 0}, "structure_from_the_learned_potentials": {"cell_angstrom": [10.5, 10.5, 29.0], "elements": "Si O O O O O O O O O Si O Si O O Si Si Si O O O O Si O O O O O Si O O Si O O O Si Si O O O O O O O O Si O Si O O Si Si Si O Si Si Si Si O O Si O O Si O O O Si O O Si O O O Hf Hf Hf O O Hf Hf O O O O Hf O O O Hf O O Hf O O O Hf O O Hf Hf Hf O Hf O O O O Hf O Hf O O O Hf Hf O O O O Hf O Hf O Hf O O O O Hf O O O O O O O Hf O O O O Hf Hf O O O O O O Eu Eu Eu Eu O O O Eu O O Ga Eu Ga O", "tags": "10111111100010110000100100100100111111000100100010111111100011001100011121121111111122221112121212122121122122222111212221212212122211211121122211111111111111111111", "positions_angstrom": [[6.672, 3.901, 12.858], [1.604, 3.578, 8.573], [9.101, 1.554, 9.607], [9.822, 4.469, 10.036], [5.655, 5.074, 13.399], [8.195, 9.649, 9.74], [9.41, 8.319, 11.842], [7.637, 4.9, 11.868], [5.251, 10.259, 10.818], [5.848, 6.997, 8.935], [1.526, 3.075, 7.04], [8.261, 9.441, 5.308], [9.138, 4.34, 11.519], [1.726, 1.472, 6.974], [0.317, 2.855, 13.824], [3.862, 8.213, 15.031], [8.939, 3.014, 5.954], [4.393, 4.19, 6.982], [9.164, 0.213, 7.431], [5.529, 4.785, 5.923], [4.26, 1.938, 9.934], [5.599, 0.946, 6.137], [9.341, 0.075, 5.814], [6.831, 8.205, 11.591], [7.541, 5.536, 7.493], [2.897, 3.779, 6.376], [3.39, 3.444, 11.994], [0.413, 10.182, 5.552], [8.28, 0.438, 8.752], [1.996, 7.288, 12.265], [4.138, 5.215, 8.214], [7.196, 8.347, 5.94], [1.688, 5.287, 10.516], [9.976, 0.7, 12.426], [0.907, 2.55, 10.866], [0.27, 4.505, 14.026], [1.458, 9.572, 9.416], [5.889, 2.756, 11.966], [1.435, 9.415, 7.792], [3.192, 10.084, 5.904], [8.231, 4.339, 5.251], [9.039, 2.726, 11.743], [5.116, 2.912, 7.677], [6.744, 0.899, 8.467], [8.329, 7.034, 9.732], [7.1, 5.345, 5.933], [7.702, 2.66, 6.978], [7.386, 6.855, 8.436], [2.832, 10.196, 9.935], [7.171, 6.848, 5.253], [0.887, 3.972, 9.969], [4.75, 5.931, 9.498], [4.642, 3.13, 10.97], [7.607, 3.17, 13.933], [4.317, 0.269, 9.652], [8.213, 8.364, 10.753], [10.095, 1.408, 10.91], [1.708, 10.411, 6.536], [7.702, 8.119, 7.47], [9.097, 1.572, 5.163], [5.25, 6.898, 17.464], [3.924, 4.373, 18.833], [4.488, 10.1, 8.133], [6.295, 1.896, 7.275], [1.317, 7.993, 9.86], [1.727, 8.351, 17.97], [5.653, 8.899, 5.958], [4.717, 10.113, 6.524], [10.487, 3.394, 6.465], [5.108, 4.612, 10.407], [2.083, 6.866, 10.712], [3.705, 6.801, 10.399], [4.781, 5.896, 23.837], [1.175, 6.488, 20.012], [2.802, 7.929, 19.704], [6.22, 9.4, 22.31], [5.617, 3.747, 17.862], [8.921, 6.38, 19.12], [4.261, 7.084, 18.692], [8.797, 0.632, 19.814], [3.757, 1.003, 16.323], [6.707, 7.594, 17.811], [3.559, 9.773, 19.592], [6.553, 5.863, 20.253], [2.339, 5.898, 23.786], [0.969, 2.399, 22.305], [10.032, 9.398, 23.837], [5.105, 0.649, 22.019], [6.207, 9.325, 20.202], [5.368, 0.401, 19.153], [7.244, 0.97, 18.765], [10.354, 7.649, 22.022], [6.875, 9.142, 16.122], [5.106, 7.647, 22.024], [1.094, 9.298, 20.196], [10.355, 4.149, 22.021], [7.341, 7.645, 19.758], [2.339, 2.399, 23.778], [3.211, 2.009, 14.695], [8.886, 4.147, 23.414], [6.223, 2.398, 22.315], [1.843, 0.511, 19.101], [10.032, 5.898, 23.837], [10.438, 7.746, 19.051], [1.869, 0.604, 17.006], [5.105, 4.147, 22.023], [2.381, 0.646, 21.823], [9.889, 5.0, 15.244], [0.97, 5.899, 22.311], [2.339, 9.402, 23.784], [3.633, 4.146, 23.411], [7.59, 2.401, 23.793], [7.633, 4.144, 21.83], [5.34, 10.317, 17.2], [3.518, 3.118, 20.135], [10.243, 0.116, 16.397], [7.633, 0.654, 21.83], [5.494, 2.414, 20.107], [7.632, 7.648, 21.829], [4.78, 9.397, 23.834], [3.633, 0.646, 23.409], [0.524, 9.208, 15.093], [6.22, 5.897, 22.313], [3.641, 1.584, 18.611], [3.634, 7.647, 23.412], [7.59, 9.402, 23.784], [8.937, 8.946, 19.767], [2.383, 4.15, 21.824], [4.546, 7.721, 13.604], [8.884, 7.648, 23.413], [10.034, 2.397, 23.834], [10.354, 0.648, 22.019], [10.264, 7.097, 17.082], [8.632, 9.568, 16.828], [4.781, 2.396, 23.837], [1.866, 4.724, 14.025], [1.636, 2.289, 20.099], [2.169, 2.186, 13.102], [7.59, 5.899, 23.786], [9.293, 1.222, 15.218], [7.592, 4.13, 17.885], [2.382, 7.648, 21.828], [0.97, 9.398, 22.309], [8.886, 0.648, 23.413], [3.68, 9.804, 14.982], [7.568, 7.329, 15.33], [5.108, 2.486, 16.556], [2.449, 0.304, 12.653], [5.478, 5.455, 16.834], [2.59, 7.241, 15.225], [6.825, 7.091, 13.349], [0.633, 9.272, 12.71], [3.443, 5.689, 13.132], [8.505, 5.86, 16.635], [10.334, 0.513, 18.47], [0.392, 10.439, 10.287], [4.925, 7.894, 16.205], [4.821, 9.94, 12.826], [9.269, 2.439, 20.245], [10.116, 5.045, 12.607], [1.161, 7.846, 16.204], [8.458, 4.327, 19.83], [9.083, 2.039, 13.617], [6.456, 9.608, 14.26]]}, "structure_after_r2SCAN": {"cell_angstrom": [10.5, 10.5, 29.0], "elements": "Si O O O O O O O O O Si O Si O O Si Si Si O O O O Si O O O O O Si O O Si O O O Si Si O O O O O O O O Si O Si O O Si Si Si O Si Si Si Si O O Si O O Si O O O Si O O Si O O O Hf Hf Hf O O Hf Hf O O O O Hf O O O Hf O O Hf O O O Hf O O Hf Hf Hf O Hf O O O O Hf O Hf O O O Hf Hf O O O O Hf O Hf O Hf O O O O Hf O O O O O O O Hf O O O O Hf Hf O O O O O O Eu Eu Eu Eu O O O Eu O O Ga Eu Ga O", "tags": "10111111100010110000100100100100111111000100100010111111100011001100011121121111111122221112121212122121122122222111212221212212122211211121122211111111111111111111", "positions_angstrom": [[6.878, 3.6, 12.846], [1.604, 3.578, 8.573], [9.135, 1.519, 9.605], [10.003, 4.458, 10.17], [5.847, 4.721, 13.413], [8.19, 9.632, 9.759], [9.23, 8.057, 11.938], [7.897, 4.724, 12.022], [5.322, 10.298, 10.786], [5.848, 6.997, 8.935], [1.526, 3.075, 7.04], [8.261, 9.441, 5.308], [9.389, 4.174, 11.648], [1.726, 1.472, 6.974], [0.557, 2.396, 13.741], [4.19, 7.659, 14.932], [8.939, 3.014, 5.954], [4.393, 4.19, 6.982], [9.164, 0.213, 7.431], [5.529, 4.785, 5.923], [4.3, 1.895, 9.826], [5.599, 0.946, 6.137], [9.341, 0.075, 5.814], [6.722, 8.161, 11.531], [7.541, 5.536, 7.493], [2.897, 3.779, 6.376], [3.652, 3.091, 12.059], [0.413, 10.182, 5.552], [8.28, 0.438, 8.752], [2.027, 7.132, 12.294], [4.138, 5.215, 8.214], [7.196, 8.347, 5.94], [1.919, 5.107, 10.636], [9.842, 0.397, 12.303], [1.01, 2.374, 10.804], [0.586, 4.012, 14.082], [1.498, 9.468, 9.42], [6.189, 2.624, 11.713], [1.435, 9.415, 7.792], [3.192, 10.084, 5.904], [8.231, 4.339, 5.251], [9.243, 2.578, 11.783], [5.116, 2.912, 7.677], [6.744, 0.899, 8.467], [8.315, 7.007, 9.733], [7.1, 5.345, 5.933], [7.702, 2.66, 6.978], [7.386, 6.855, 8.436], [2.87, 10.092, 9.961], [7.171, 6.848, 5.253], [1.022, 3.844, 10.039], [4.771, 5.902, 9.502], [4.812, 2.982, 10.911], [7.737, 2.743, 13.909], [4.327, 0.228, 9.648], [8.154, 8.332, 10.746], [10.153, 1.268, 10.889], [1.708, 10.411, 6.536], [7.702, 8.119, 7.47], [9.097, 1.572, 5.163], [5.629, 6.185, 17.314], [4.324, 3.546, 18.765], [4.488, 10.1, 8.133], [6.295, 1.896, 7.275], [1.371, 7.868, 9.854], [2.122, 7.589, 17.902], [5.653, 8.899, 5.958], [4.717, 10.113, 6.524], [10.487, 3.394, 6.465], [5.079, 4.576, 10.451], [2.142, 6.759, 10.741], [3.759, 6.792, 10.409], [5.188, 5.017, 23.727], [1.534, 5.643, 19.877], [3.186, 7.084, 19.597], [6.627, 8.52, 22.201], [6.097, 3.023, 17.878], [9.28, 5.63, 18.97], [4.597, 6.264, 18.517], [9.152, -0.262, 19.758], [4.113, 0.346, 16.327], [7.035, 6.951, 17.741], [3.948, 8.916, 19.528], [6.932, 5.016, 20.138], [2.747, 5.019, 23.676], [1.377, 1.519, 22.195], [10.439, 8.518, 23.727], [5.512, -0.23, 21.909], [6.591, 8.474, 20.122], [5.733, -0.428, 19.101], [7.606, 0.112, 18.727], [10.761, 6.769, 21.913], [7.23, 8.52, 16.094], [5.513, 6.768, 21.914], [1.493, 8.425, 20.123], [10.763, 3.27, 21.911], [7.715, 6.805, 19.668], [2.747, 1.519, 23.669], [3.595, 1.494, 14.786], [9.293, 3.267, 23.304], [6.63, 1.518, 22.206], [2.227, -0.344, 19.044], [10.439, 5.018, 23.727], [10.818, 6.972, 18.96], [2.215, -0.096, 16.97], [5.512, 3.267, 21.913], [2.788, -0.234, 21.714], [10.268, 4.324, 15.384], [1.378, 5.019, 22.201], [2.747, 8.522, 23.674], [4.04, 3.266, 23.301], [7.998, 1.521, 23.683], [8.04, 3.264, 21.72], [5.654, 9.552, 17.155], [3.906, 2.273, 20.038], [10.569, -0.43, 16.373], [8.04, -0.226, 21.72], [5.866, 1.571, 20.031], [8.039, 6.768, 21.719], [5.188, 8.518, 23.725], [4.041, -0.233, 23.299], [0.799, 8.683, 15.091], [6.627, 5.017, 22.203], [3.999, 0.738, 18.569], [4.042, 6.767, 23.302], [7.997, 8.522, 23.674], [9.312, 8.113, 19.724], [2.79, 3.27, 21.715], [4.833, 7.287, 13.464], [9.292, 6.768, 23.303], [10.441, 1.517, 23.724], [10.761, -0.232, 21.909], [10.537, 6.55, 16.978], [8.946, 9.052, 16.742], [5.188, 1.516, 23.728], [2.189, 4.176, 14.041], [2.017, 1.435, 20.034], [2.494, 1.875, 13.269], [7.998, 5.02, 23.676], [9.68, 0.714, 15.161], [8.072, 3.264, 17.883], [2.79, 6.768, 21.719], [1.377, 8.519, 22.199], [9.293, -0.232, 23.304], [4.051, 9.256, 14.955], [7.917, 6.763, 15.267], [5.583, 1.711, 16.64], [2.349, 0.05, 12.72], [6.062, 4.73, 16.812], [2.885, 6.717, 15.077], [7.263, 6.775, 13.214], [0.653, 9.026, 12.797], [3.635, 5.339, 12.948], [8.736, 5.18, 16.623], [10.729, -0.356, 18.465], [0.395, 10.319, 10.223], [5.262, 7.146, 16.042], [5.263, 9.482, 12.738], [9.704, 1.51, 20.228], [10.391, 4.772, 12.784], [1.473, 7.273, 16.128], [9.077, 3.486, 19.776], [9.254, 1.646, 13.641], [6.878, 9.051, 14.248]]}, "run_times": ["melt and quench of 2 cells with the learned potential PET-MAD, 64 runs (164 atoms): 2,820 to 4,438 s each on 4 vCPUs (AMD EPYC, Intel Xeon).", "r²SCAN relaxation in VASP, 128 runs (164 atoms): 998 to 4,667 s each on 16 vCPUs (AMD EPYC, Intel Xeon).", "HSE06 single point in VASP, 4 runs (164 atoms): 1,735 to 1,908 s each on 16 vCPUs (AMD EPYC, Intel Xeon)."]}